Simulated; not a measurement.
{"formula": "Ca(VO)2(PO4)2", "space_group": "Fdd2", "property": "infrared spectrum", "method": {"name": "r²SCAN+U (U = 1 eV on V), from the harmonic vibrations at Γ and the Born charges, with those charges from Berry phases, and with the electronic permittivity in HSE06", "program": "dft", "known_error": "In our tests of r²SCAN on 200 measured infrared and Raman lines of 41 crystals, half of the frequencies were within 1.6% and nine in ten within 7%, soft ones worst, but no intensity was compared with a measurement; none of those tests was on a magnet."}, "notes": ["In our tests HSE06's electronic permittivity was 5% below the measured one in MnO, and 7 to 25% below PBEsol+U's in four oxides.", "By symmetry, the optical modes are 22A2, seen in Raman spectra alone; and 21A1 + 22B1 + 22B2, seen in both Raman and infrared spectra.", "Only a few kinds of bond are examined in naming a mode's motion, so it may also stretch others.", "The lines are at their harmonic, transverse frequencies. Stability away from Γ wasn't calculated. Intensities are areas, averaged over directions and for a mole of the formula as it's written. A relative one has the largest as 100, and is null where symmetry forbids the line. Brackets give the direction of the field that is absorbed. Only the main shares of the kinetic energy are given.", "The remaining notes are on the crystal's structure and ground state.", "r²SCAN+U can choose the wrong magnetic order, or give one to a crystal that really has none.", "A U can give moments to a compound with one d electron that really has none, as it does the metal SrVO₃, and VO₂, whose ions really pair."], "caution": "The crystal's structure or ground state is in some doubt; see the notes after the results.", "structure": {"cell": {"a": 11.671, "b": 15.824, "c": 7.207}, "sites": [["Ca", "8a", 0, 0, 0], ["V", "16b", 0.1112, 0.1186, 0.6063], ["P", "16b", 0.0004, 0.2077, 0.9951], ["O", "16b", 0.0006, 0.0831, 0.493], ["O", "16b", 0.0116, 0.1481, 0.8286], ["O", "16b", 0.0137, 0.3493, 0.6661], ["O", "16b", 0.1049, 0.2338, 0.4774], ["O", "16b", 0.108, 0.264, 0.012]], "relaxed_in": "r²SCAN+U (U = 1 eV on V)", "starting_structure": "a measured one from the Crystallography Open Database"}, "values": {"infrared_active_lines": 65, "strongest_line_cm-1": 792, "its_intensity_km_per_mol": 2430, "total_intensity_km_per_mol": 15615, "highest_polar_longitudinal_frequency_cm-1": 1159, "lines": [{"frequency_cm-1": 96, "symmetry": "A2", "relative_intensity": null, "raman_active": true, "kinetic_energy": "O 57%, P 22%, Ca 20%"}, {"frequency_cm-1": 96, "symmetry": "B1 (∥ a)", "relative_intensity": 0, "raman_active": true, "kinetic_energy": "O 65%, V 28%"}, {"frequency_cm-1": 107, "symmetry": "B2 (∥ b)", "relative_intensity": 8, "raman_active": true, "kinetic_energy": "Ca 80%"}, {"frequency_cm-1": 114, "symmetry": "B2 (∥ b)", "relative_intensity": 0, "raman_active": true, "kinetic_energy": "O 47%, Ca 43%"}, {"frequency_cm-1": 116, "symmetry": "A1 (∥ c)", "relative_intensity": 0, "raman_active": true, "kinetic_energy": "V 54%, O 42%"}, {"frequency_cm-1": 127, "symmetry": "B1 (∥ a)", "relative_intensity": 0, "raman_active": true, "kinetic_energy": "Ca 97%"}, {"frequency_cm-1": 137, "symmetry": "A1 (∥ c)", "relative_intensity": 6, "raman_active": true, "kinetic_energy": "O 47%, Ca 38%"}, {"frequency_cm-1": 153, "symmetry": "B1 (∥ a)", "relative_intensity": 3, "raman_active": true, "kinetic_energy": "O 39%, Ca 33%, P 16%"}, {"frequency_cm-1": 170, "symmetry": "A2", "relative_intensity": null, "raman_active": true, "kinetic_energy": "O 72%, V 28%"}, {"frequency_cm-1": 175, "symmetry": "B2 (∥ b)", "relative_intensity": 0, "raman_active": true, "kinetic_energy": "O 77%"}, {"frequency_cm-1": 187, "symmetry": "B1 (∥ a)", "relative_intensity": 0, "raman_active": true, "kinetic_energy": "V 69%, O 21%"}, {"frequency_cm-1": 200, "symmetry": "A2", "relative_intensity": null, "raman_active": true, "kinetic_energy": "Ca 58%, O 37%"}, {"frequency_cm-1": 201, "symmetry": "B2 (∥ b)", "relative_intensity": 0, "raman_active": true, "kinetic_energy": "O 75%"}, {"frequency_cm-1": 203, "symmetry": "A1 (∥ c)", "relative_intensity": 0, "raman_active": true, "kinetic_energy": "O 76%, P 21%"}, {"frequency_cm-1": 213, "symmetry": "B2 (∥ b)", "relative_intensity": 3, "raman_active": true, "kinetic_energy": "O 55%, V 37%"}, {"frequency_cm-1": 214, "symmetry": "A2", "relative_intensity": null, "raman_active": true, "kinetic_energy": "O 52%, V 30%, P 17%"}, {"frequency_cm-1": 218, "symmetry": "A1 (∥ c)", "relative_intensity": 1, "raman_active": true, "kinetic_energy": "V 55%, O 28%"}, {"frequency_cm-1": 221, "symmetry": "B1 (∥ a)", "relative_intensity": 2, "raman_active": true, "kinetic_energy": "O 82%"}, {"frequency_cm-1": 228, "symmetry": "A1 (∥ c)", "relative_intensity": 1, "raman_active": true, "kinetic_energy": "O 76%, P 16%"}, {"frequency_cm-1": 231, "symmetry": "A2", "relative_intensity": null, "raman_active": true, "kinetic_energy": "O 80%, P 17%"}, {"frequency_cm-1": 242, "symmetry": "A2", "relative_intensity": null, "raman_active": true, "kinetic_energy": "O 77%"}, {"frequency_cm-1": 242, "symmetry": "B1 (∥ a)", "relative_intensity": 0, "raman_active": true, "kinetic_energy": "O 73%"}, {"frequency_cm-1": 248, "symmetry": "B2 (∥ b)", "relative_intensity": 0, "raman_active": true, "kinetic_energy": "O 70%, P 17%"}, {"frequency_cm-1": 259, "symmetry": "A1 (∥ c)", "relative_intensity": 0, "raman_active": true, "kinetic_energy": "O 86%"}, {"frequency_cm-1": 266, "symmetry": "A2", "relative_intensity": null, "raman_active": true, "kinetic_energy": "V 51%, O 45%"}, {"frequency_cm-1": 271, "symmetry": "B1 (∥ a)", "relative_intensity": 24, "raman_active": true, "kinetic_energy": "O 53%, V 30%"}, {"frequency_cm-1": 273, "symmetry": "B2 (∥ b)", "relative_intensity": 0, "raman_active": true, "kinetic_energy": "O 78%"}, {"frequency_cm-1": 275, "symmetry": "B2 (∥ b)", "relative_intensity": 11, "raman_active": true, "kinetic_energy": "V 69%, O 25%"}, {"frequency_cm-1": 282, "symmetry": "A2", "relative_intensity": null, "raman_active": true, "kinetic_energy": "O 61%, V 29%"}, {"frequency_cm-1": 282, "symmetry": "A1 (∥ c)", "relative_intensity": 5, "raman_active": true, "kinetic_energy": "O 50%, V 28%, Ca 16%"}, {"frequency_cm-1": 285, "symmetry": "A1 (∥ c)", "relative_intensity": 0, "raman_active": true, "kinetic_energy": "O 64%, V 19%"}, {"frequency_cm-1": 286, "symmetry": "B1 (∥ a)", "relative_intensity": 1, "raman_active": true, "kinetic_energy": "O 83%"}, {"frequency_cm-1": 300, "symmetry": "B1 (∥ a)", "relative_intensity": 2, "raman_active": true, "kinetic_energy": "V 52%, O 44%"}, {"frequency_cm-1": 300, "symmetry": "A1 (∥ c)", "relative_intensity": 13, "raman_active": true, "kinetic_energy": "O 64%, V 33%"}, {"frequency_cm-1": 309, "symmetry": "B2 (∥ b)", "relative_intensity": 0, "raman_active": true, "kinetic_energy": "O 72%"}, {"frequency_cm-1": 309, "symmetry": "B1 (∥ a)", "relative_intensity": 7, "raman_active": true, "kinetic_energy": "O 68%"}, {"frequency_cm-1": 311, "symmetry": "A2", "relative_intensity": null, "raman_active": true, "kinetic_energy": "O 86%"}, {"frequency_cm-1": 320, "symmetry": "B1 (∥ a)", "relative_intensity": 10, "raman_active": true, "kinetic_energy": "O 87%"}, {"frequency_cm-1": 333, "symmetry": "B2 (∥ b)", "relative_intensity": 20, "raman_active": true, "kinetic_energy": "O 63%, V 35%"}, {"frequency_cm-1": 336, "symmetry": "A2", "relative_intensity": null, "raman_active": true, "kinetic_energy": "V 59%, O 35%"}, {"frequency_cm-1": 343, "symmetry": "A2", "relative_intensity": null, "raman_active": true, "kinetic_energy": "O 71%, V 17%"}, {"frequency_cm-1": 345, "symmetry": "B1 (∥ a)", "relative_intensity": 5, "raman_active": true, "kinetic_energy": "O 76%, V 21%"}, {"frequency_cm-1": 346, "symmetry": "A1 (∥ c)", "relative_intensity": 11, "raman_active": true, "kinetic_energy": "O 93%"}, {"frequency_cm-1": 360, "symmetry": "B2 (∥ b)", "relative_intensity": 13, "raman_active": true, "kinetic_energy": "O 80%, V 18%"}, {"frequency_cm-1": 376, "symmetry": "A1 (∥ c)", "relative_intensity": 24, "raman_active": true, "kinetic_energy": "O 61%, V 34%"}, {"frequency_cm-1": 412, "symmetry": "B1 (∥ a)", "relative_intensity": 0, "raman_active": true, "kinetic_energy": "O 97%"}, {"frequency_cm-1": 416, "symmetry": "B2 (∥ b)", "relative_intensity": 3, "raman_active": true, "kinetic_energy": "O 82%"}, {"frequency_cm-1": 435, "symmetry": "A2", "relative_intensity": null, "raman_active": true, "kinetic_energy": "O 90%"}, {"frequency_cm-1": 447, "symmetry": "A1 (∥ c)", "relative_intensity": 1, "raman_active": true, "kinetic_energy": "O 96%"}, {"frequency_cm-1": 459, "symmetry": "B2 (∥ b)", "relative_intensity": 4, "raman_active": true, "kinetic_energy": "O 55%, V 37%"}, {"frequency_cm-1": 471, "symmetry": "A2", "relative_intensity": null, "raman_active": true, "kinetic_energy": "O 74%, V 23%"}, {"frequency_cm-1": 474, "symmetry": "A1 (∥ c)", "relative_intensity": 0, "raman_active": true, "kinetic_energy": "O 93%"}, {"frequency_cm-1": 485, "symmetry": "B2 (∥ b)", "relative_intensity": 4, "raman_active": true, "kinetic_energy": "O 92%"}, {"frequency_cm-1": 490, "symmetry": "B1 (∥ a)", "relative_intensity": 2, "raman_active": true, "kinetic_energy": "O 91%"}, {"frequency_cm-1": 507, "symmetry": "A2", "relative_intensity": null, "raman_active": true, "kinetic_energy": "O 89%"}, {"frequency_cm-1": 532, "symmetry": "A2", "relative_intensity": null, "raman_active": true, "kinetic_energy": "O 70%, P 29%"}, {"frequency_cm-1": 539, "symmetry": "A1 (∥ c)", "relative_intensity": 8, "raman_active": true, "kinetic_energy": "O 67%, P 30%"}, {"frequency_cm-1": 561, "symmetry": "B2 (∥ b)", "relative_intensity": 0, "raman_active": true, "kinetic_energy": "O 74%, P 25%"}, {"frequency_cm-1": 568, "symmetry": "B1 (∥ a)", "relative_intensity": 4, "raman_active": true, "kinetic_energy": "O 69%, P 24%"}, {"frequency_cm-1": 586, "symmetry": "A1 (∥ c)", "relative_intensity": 4, "raman_active": true, "kinetic_energy": "O 74%, P 22%"}, {"frequency_cm-1": 597, "symmetry": "A2", "relative_intensity": null, "raman_active": true, "kinetic_energy": "O 70%, P 26%"}, {"frequency_cm-1": 603, "symmetry": "B2 (∥ b)", "relative_intensity": 10, "raman_active": true, "kinetic_energy": "O 67%, P 26%"}, {"frequency_cm-1": 609, "symmetry": "B1 (∥ a)", "relative_intensity": 0, "raman_active": true, "kinetic_energy": "O 79%, P 19%"}, {"frequency_cm-1": 611, "symmetry": "A2", "relative_intensity": null, "raman_active": true, "kinetic_energy": "O 73%, P 24%"}, {"frequency_cm-1": 614, "symmetry": "A1 (∥ c)", "relative_intensity": 0, "raman_active": true, "kinetic_energy": "O 77%, P 23%"}, {"frequency_cm-1": 619, "symmetry": "B2 (∥ b)", "relative_intensity": 0, "raman_active": true, "kinetic_energy": "O 79%, P 20%"}, {"frequency_cm-1": 622, "symmetry": "B1 (∥ a)", "relative_intensity": 3, "raman_active": true, "kinetic_energy": "O 73%, P 21%"}, {"frequency_cm-1": 792, "symmetry": "B1 (∥ a)", "relative_intensity": 100, "raman_active": true, "kinetic_energy": "O 81%, V 18%", "motion": "stretches V–O"}, {"frequency_cm-1": 803, "symmetry": "A1 (∥ c)", "relative_intensity": 38, "raman_active": true, "kinetic_energy": "O 81%, V 18%", "motion": "stretches V–O"}, {"frequency_cm-1": 966, "symmetry": "B2 (∥ b)", "relative_intensity": 4, "raman_active": true, "kinetic_energy": "O 75%", "motion": "stretches V–O and P–O"}, {"frequency_cm-1": 973, "symmetry": "A2", "relative_intensity": null, "raman_active": true, "kinetic_energy": "O 77%"}, {"frequency_cm-1": 974, "symmetry": "B2 (∥ b)", "relative_intensity": 23, "raman_active": true, "kinetic_energy": "O 86%", "motion": "stretches P–O"}, {"frequency_cm-1": 975, "symmetry": "A2", "relative_intensity": null, "raman_active": true, "kinetic_energy": "O 88%", "motion": "stretches P–O"}, {"frequency_cm-1": 977, "symmetry": "B1 (∥ a)", "relative_intensity": 0, "raman_active": true, "kinetic_energy": "O 99%", "motion": "stretches P–O"}, {"frequency_cm-1": 978, "symmetry": "A1 (∥ c)", "relative_intensity": 30, "raman_active": true, "kinetic_energy": "O 62%, P 37%", "motion": "stretches P–O"}, {"frequency_cm-1": 985, "symmetry": "A1 (∥ c)", "relative_intensity": 2, "raman_active": true, "kinetic_energy": "O 90%", "motion": "stretches P–O"}, {"frequency_cm-1": 993, "symmetry": "B1 (∥ a)", "relative_intensity": 68, "raman_active": true, "kinetic_energy": "O 58%, P 41%", "motion": "stretches P–O"}, {"frequency_cm-1": 1011, "symmetry": "B2 (∥ b)", "relative_intensity": 5, "raman_active": true, "kinetic_energy": "O 60%, P 39%", "motion": "stretches P–O"}, {"frequency_cm-1": 1012, "symmetry": "A2", "relative_intensity": null, "raman_active": true, "kinetic_energy": "O 61%, P 38%", "motion": "stretches P–O"}, {"frequency_cm-1": 1033, "symmetry": "A1 (∥ c)", "relative_intensity": 28, "raman_active": true, "kinetic_energy": "O 63%, P 36%", "motion": "stretches P–O"}, {"frequency_cm-1": 1036, "symmetry": "B2 (∥ b)", "relative_intensity": 75, "raman_active": true, "kinetic_energy": "O 67%, P 31%", "motion": "stretches P–O"}, {"frequency_cm-1": 1038, "symmetry": "B1 (∥ a)", "relative_intensity": 9, "raman_active": true, "kinetic_energy": "O 58%, P 41%", "motion": "stretches P–O"}, {"frequency_cm-1": 1051, "symmetry": "A1 (∥ c)", "relative_intensity": 43, "raman_active": true, "kinetic_energy": "O 63%, P 36%", "motion": "stretches P–O"}, {"frequency_cm-1": 1062, "symmetry": "A2", "relative_intensity": null, "raman_active": true, "kinetic_energy": "O 64%, P 35%", "motion": "stretches P–O"}, {"frequency_cm-1": 1088, "symmetry": "A2", "relative_intensity": null, "raman_active": true, "kinetic_energy": "O 70%, P 27%", "motion": "stretches P–O"}, {"frequency_cm-1": 1098, "symmetry": "B2 (∥ b)", "relative_intensity": 0, "raman_active": true, "kinetic_energy": "O 67%, P 30%", "motion": "stretches P–O"}, {"frequency_cm-1": 1137, "symmetry": "B1 (∥ a)", "relative_intensity": 0, "raman_active": true, "kinetic_energy": "O 60%, P 40%", "motion": "stretches P–O"}]}, "ground_state": {"method": "r²SCAN+U", "program": "dft", "energy_above_hull_meV_per_atom": 0, "magnetic_order": "ferromagnetic", "kind_of_order_is_decided_in_this_method": false}, "notes_on_the_results": {"notes": ["The Born charges, as means over directions and each element's atoms, are 2.59 for Ca, 4.54 for V, 4.03 for P and −1.97 for O. A line's dipole needn't follow from the mean Born charges, since their principal values run from 3.47 to 6.17 for V, from 3.11 to 4.53 for P and from −4.50 to −0.77 for O.", "The remaining notes are on the crystal's structure and ground state.", "The magnetic order is undecided, since the lowest states are too close to rank with confidence.", "The gap depends on the order: in r²SCAN+U and on the same k-points, another state, with opposed spins and no net moment, has a gap that is 0.09 eV wider."]}, "run_times": {"this_property": ["r²SCAN+U finite-difference Γ-point phonons with their ground state (30 atoms, 48 k-points, spin-polarised): 34 min on 16 vCPUs (AMD EPYC).", "r²SCAN+U single point with Berry-phase polarisation, 46 runs (30 atoms, 5×5×5 k-mesh, spin-polarised): 2.0 to 5.7 min each on 16 vCPUs (AMD EPYC), summing to 3.3 h.", "HSE06 single point (30 atoms, 16 k-points, spin-polarised): 4.2 min on 16 vCPUs (AMD EPYC).", "HSE06 DFPT permittivity and Born charges with their ground state (30 atoms, 16 k-points, spin-polarised): 20 min on 32 vCPUs (AMD EPYC).", "Together these used 74 vCPU-hours."]}}